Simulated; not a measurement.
{"formula": "La6Co3Zn", "space_group": "P2_1/m", "property": "magnetic ground state among collinear orders", "method": {"name": "r²SCAN", "program": "dft", "known_error": "On metals of V to Ni other than oxides and halides in our tests, it told rightly whether a magnet has a net moment or is an antiferromagnet in 82 of 96, made strong magnets' net moments 14% too large on average, and gave moments to 13 of 22 that have no magnetic order. Its competing phases and elements may have used any of our builds. Put on one zero, their energies agreed within 0.13 meV per atom in nine of ten, but about one magnetic run in fifty ended in another state."}, "notes": ["The moments are spins alone, and a site's is that within a sphere whose radius is about 0.4 of its atom's shortest bond.", "A label such as La4 counts that element's sites, in the structure's order.", "Moments that are too large can reverse the polarisation's sign, as they do in iron.", "r²SCAN puts the magnetic metals Cr, Fe and Co too low in energy beside many of their compounds, so one that has been made can seem unstable, most of all where that element is among its competing phases.", "In our tests r²SCAN made most magnetic metals' net moments too large, a few by over half. A weak moment can be several times too large, and even a large one may not be real."], "caution": "Some of these results are doubtful; see the notes after them.", "values": {"magnetic_order": "ferrimagnetic", "kind_of_order_is_decided_in_this_method": false, "net_moment_μB_per_formula_unit": 0.94, "magnetisation_T": 0.039, "site_moments_μB": {"La4": -0.11, "La6": 0.03, "Co1": 0.04, "Co2": 1.47, "Co3": -0.33}, "spin_polarisation_at_fermi_level_percent": -3, "list_of_orders": [{"order": "parallel spins on Co2 with Co3 opposed", "energy_meV_per_magnetic_atom": 0}, {"order": "spins opposed in none of the Co2–Co2 pairs at 2.23 Å, none at 9.81 Å and all at 14.18 Å", "energy_meV_per_magnetic_atom": 1.7}, {"order": "spins opposed in none of the Co2–Co2 pairs at 2.23 Å, all at 9.81 Å and none at 14.18 Å", "energy_meV_per_magnetic_atom": 4.7}, {"order": "spins opposed in none of the Co2–Co2 pairs at 2.23 Å, all at 9.81 Å and all at 14.18 Å", "energy_meV_per_magnetic_atom": 8.1}, {"order": "spins opposed in all of the Co2–Co2 pairs at 2.23 Å, all at 9.81 Å and none at 14.18 Å (0.5 μB on Co)", "energy_meV_per_magnetic_atom": 202}]}, "structure": {"cell": {"a": 10.6, "b": 3.88, "c": 14.296, "beta": 108.36}, "sites": [["La", "2e", 0.041, 0.25, 0.1138], ["La", "2e", 0.234, 0.25, 0.8302], ["La", "2e", 0.3082, 0.25, 0.5893], ["La", "2e", 0.3402, 0.25, 0.3251], ["La", "2e", 0.6379, 0.25, 0.9242], ["La", "2e", 0.9647, 0.25, 0.6066], ["Co", "2e", 0.1641, 0.25, 0.9802], ["Co", "2e", 0.5544, 0.25, 0.5179], ["Co", "2e", 0.846, 0.25, 0.3552], ["Zn", "2e", 0.5776, 0.25, 0.2264]], "relaxed_in": "r²SCAN", "starting_structure": "a calculated one from the Alexandria database"}, "ground_state": {"method": "r²SCAN", "program": "dft", "energy_above_hull_meV_per_atom": 115}, "notes_on_the_results": {"notes": ["By their coarse meshes of k-points, the list's energies can be several meV off.", "The polarisation is averaged over about 0.1 eV, and is negative since it favours the minority spin.", "The magnetic order is undecided, since the lowest states are too close to rank with confidence. One of them has opposed spins and no net moment, and the values are for another.", "This is the lowest state found from 23 collinear starts. The list's distances and energies, per magnetic atom, are from rougher runs with fewer k-points, on the structure relaxed from parallel spins. With the full k-points, and relaxed only where that promised a gain, the best other state whose large spins aren't parallel lies 2.9 meV per magnetic atom higher. The list leaves out further states, from +159 up. The atoms that count as magnetic here are 1/3 of the Co."]}}